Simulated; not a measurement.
{"formula": "Au2ZrAl", "space_group": "Fm-3m", "property": "electron–phonon coupling and superconductivity", "method": {"name": "An attempt at harmonic phonons and their coupling to the electrons by linear response in PBEsol, with spin–orbit coupling", "program": "dft", "known_error": "In our tests on 11 heavy superconductors it gave 0.4 to 3.4 times the measured transition temperatures, and typically 0.8 times."}, "notes": ["The second relaxation has no spin–orbit coupling.", "It's in PBEsol since we don't run r²SCAN's linear response with spin–orbit coupling."], "structure": {"cell": {"a": 6.61}, "sites": [["Au", "8c", 0.25, 0.25, 0.25], ["Zr", "4a", 0, 0, 0], ["Al", "4b", 0.5, 0.5, 0.5]], "relaxed_in": "r²SCAN", "starting_structure": "a calculated one from the Materials Cloud three-dimensional crystals database, as copied in the data set Massive Atomic Diversity"}, "values": {"electron_phonon_coupling_lambda": null, "superconducting_temperature_K": null}, "ground_state": {"method": "r²SCAN", "program": "dft", "energy_above_hull_meV_per_atom": 39, "magnetic_order": "none"}, "notes_on_the_results": {"notes": ["No value is given. In PBEsol it has an imaginary harmonic phonon, of 3.0i meV at q = (1, 0, 0) in the reciprocal axes of the cell that is given. The crystal may distort, or be held by its atoms' own motion, or the functional may be wrong. A mode this small can also come from too few k-points. Over the two modes of that frequency, Au has 73% of the atoms' mean square displacement and Zr 23%. Of the mean square motion between Au and its nearest neighbours (Al and Zr), 5% is along the bonds and the rest across them. There were 2 runs, in which the phonons' mesh, the k-points and the Fermi surface's mesh stood for supercells of the following widths. At 14, 42 and 102 Å, some phonons came out imaginary between the calculated wavevectors. At 19, 37 and 111 Å, a calculated phonon was imaginary, at 3.0i meV. For the linear response, the crystal was first relaxed again in PBEsol, where its volume is 1.8% smaller."]}, "run_times": {"this_property": ["PBEsol single point (4 atoms, 5×5×5 k-mesh): 4 s on 4 vCPUs (Intel Xeon).", "PBEsol relaxation, 2 runs (4 atoms): 17 s (8×8×8 k-mesh, 5 steps) and 17 s (14×14×14 k-mesh, 4 steps) on 4 vCPUs (Intel Xeon).", "PBEsol+SOC DFPT electron–phonon coupling with its ground state, Boltzmann resistivity and Eliashberg equations, completed despite an imaginary phonon (4 atoms, 9×9×9 k-mesh, 3×3×3 q-mesh, 22×22×22 fine k- and q-mesh): 39 min on 60 vCPUs (Intel Xeon).", "PBEsol+SOC DFPT electron–phonon coupling with its ground state, Boltzmann resistivity and Eliashberg equations, stopped early after an imaginary phonon (4 atoms, 8×8×8 k-mesh, 4×4×4 q-mesh): 4.3 min on 60 vCPUs (Intel Xeon).", "Together these used 44 vCPU-hours."]}}